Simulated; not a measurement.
{"formula": "Sc2PdSn", "space_group": "P2_1/m", "property": "optical response and colour of a metal", "method": {"name": "r²SCAN", "program": "dft", "known_error": "In our tests on 21 metals, its reflectance near 633 nm missed the measured one by 4 percentage points in the median, but by 19 to 28 in copper, TiN and AuAl₂, and in an earlier test by 38 in VN."}, "notes": ["The spectrum is that of independent particles, without local fields or spin–orbit coupling. The free electrons' damping isn't calculated, but taken as 0.1 eV. The transitions between bands are smeared by 0.1 eV, and their lifetimes, which would smooth peaks and dips, are left out.", "A reflectance is a flat surface's at normal incidence, and the colour is that of its mirror reflection in daylight. They and ε are means over polarisations. The film is free-standing and has that mean ε, and the sunlight is AM1.5G. The sphere is far smaller than the wavelength, and a value for a range is a mean over photon energy.", "The lowest plasmon is taken as the first energy at which ε₁ rises through zero with an ε₂ under 2, or under 5 if that zero is sharp. The strongest peak of energy loss can lie far higher. Over 8 eV ε₁ often grazes zero, so the plasmon can be many eV wide, and another zero could have counted. Its energy hasn't been tested against measurement."], "values": {"unscreened_plasma_energy_of_free_electrons_eV": 1.68, "least_unscreened_plasma_energy_over_polarisations_eV": 1.53, "polarisation_of_plasmon_and_onset": "in the direction in which the crystal conducts best", "lowest_plasmon_eV": 12.88, "interband_onset_eV": null, "reflectance_percent": {"450 nm": 42, "550 nm": 49, "633 nm": 55, "650 nm": 56}, "permittivity_at_633_nm": {"ε1": -2.0, "ε2": 18}, "interband_ε2": {"0.5 eV": 36, "0.75 eV": 44, "1 eV": 51, "1.25 eV": 30, "1.5 eV": 24, "2 eV": 17, "3 eV": 10, "5 eV": 9.8}, "plasmonic_quality_−ε1/ε2_at_633_nm": 0.11, "colour_CIELAB": {"L*": 76, "a*": 2, "b*": 8, "C*": 9}, "sunlight_absorbed_by_an_opaque_piece_percent": 46, "daylight_through_a_10_nm_film_percent": 31, "width_of_hyperbolic_range_eV": 0.0, "absorption_of_a_small_sphere_in_water_um2_per_um3": {"400 to 700 nm": 19, "700 to 1350 nm": 4.7}, "mean_interband_ε2_from_800_to_2500_nm": 38}, "structure": {"cell": {"a": 5.715, "b": 4.438, "c": 7.113, "beta": 111.69}, "sites": [["Sc", "2e", 0.172, 0.25, 0.4365], ["Sc", "2e", 0.2506, 0.25, 0.9202], ["Pd", "2e", 0.6442, 0.25, 0.3132], ["Sn", "2e", 0.6933, 0.25, 0.7755]], "relaxed_in": "r²SCAN", "starting_structure": "a guess, made by putting other elements into a known structure and scaling its cell"}, "ground_state": {"method": "r²SCAN", "program": "dft", "energy_above_hull_meV_per_atom": 28, "magnetic_order": "none"}, "notes_on_the_results": {"notes": ["The free electrons' plasma energy is 1.68 eV (1.9 at 8° from c, 1.6 nearly perpendicular to the bc plane and 1.5 along b). The plasmon is given for light polarised in the direction in which the crystal conducts best. That polarisation's ε₁ first rises through zero at 0.18 eV, but with an ε₂ of 72 that is too damped to count as a plasmon. The lowest zero that is sharp, or has little loss, is the plasmon at 12.88 eV.", "Up to 8 eV, the mean ε₂ of the transitions between bands has local peaks of 52 at 0.9 eV and 11 at 4.4 eV. For light polarised in the direction in which the crystal conducts best, the ε₂ of the transitions between bands is already over 1 at 0.3 eV, the lowest energy that is looked at, so no onset is given. A clear window, in which it stays under 1 just above the plasmon, is looked for only where the plasmon lies under 5 eV.", "At 633 nm, by axis, ε is −5.2 + 15i along c, −2.9 + 17i along b and 2.0 + 22i perpendicular to the bc plane. Depending on the polarisation, the reflectance runs from 54 to 57%, a contrast of 3 points.", "The absorption of a small sphere of it in water has no strong, clear peak between 0.5 and 5 eV, but rises to 50 μm² per μm³ by 5 eV. The sphere's plasmon needs ε₁ near −3.5 and a small ε₂.", "From 0.99 eV to 2.07 eV, ε₁ is negative for one polarisation and positive for another, and that is the widest of several such stretches. But to count as hyperbolic it has to be larger in size than ε₂ in both, and no such range is 0.05 eV wide. Within that stretch it comes nearest at 1.16 eV, where ε is −21 + 45i along c and 12 + 31i along b."]}, "run_times": {"this_property": ["r²SCAN single point with independent-particle optics (8 atoms, 336 k-points, 168-point k-mesh for the optics, 134 bands, k·p interpolation between the k-points): 95 s on 4 vCPUs (AMD EPYC)."]}}